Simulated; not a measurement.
{"formula": "Cs2MgTiS4", "space_group": "Fddd", "property": "spin–orbit splittings at the band edges", "method": {"name": "r²SCAN with spin–orbit coupling", "program": "dft", "known_error": "In our tests on 11 semiconductors with no atom heavier than tellurium, r²SCAN's split-off energies were typically 5% under the measured ones (in Carrier and Wei, arXiv:cond-mat/0403409), while its gaps are usually too narrow, and its spin splittings have had only one test against measurement (Sakano et al., arXiv:1205.3005)."}, "notes": ["The bands, and so the gap, were made self-consistent with spin–orbit coupling, with no atom moved.", "The crystal has an inversion, which with time reversal keeps every level twofold, so no band's spins are split.", "The remaining notes are on the crystal's structure and ground state.", "The gap in r²SCAN+rVV10 is typically 20 to 30% too narrow, by our tests."], "values": {"r²SCAN_gap_without_the_coupling_eV": 2.51, "r²SCAN_gap_with_the_coupling_eV": 2.51, "valence_top_at": "Γ", "conduction_bottom_at": "Γ", "valence_spin_splitting_meV": 0, "valence_spin_splitting_coefficient_α_eV_Å": 0, "conduction_spin_splitting_meV": 0, "conduction_spin_splitting_coefficient_α_eV_Å": 0}, "structure": {"origin_choice": 2, "cell": {"a": 5.964, "b": 13.817, "c": 24.51}, "sites": [["Cs", "16g", 0.125, 0.125, 0.3008], ["Mg", "8a", 0.125, 0.125, 0.125], ["Ti", "8b", 0.125, 0.125, 0.625], ["S", "32h", 0.1051, 0.2808, 0.8239]], "relaxed_in": "r²SCAN+rVV10", "starting_structure": "a calculated one from the Alexandria database"}, "ground_state": {"method": "r²SCAN+rVV10", "program": "dft", "energy_above_hull_meV_per_atom": 53, "magnetic_order": "none"}, "notes_on_the_results": {"notes": ["Without the coupling, neither edge is a threefold level that lies clear of the other bands, so no split-off energy is given."]}, "run_times": {"this_property": ["r²SCAN single point, 2 runs (16 atoms): 18 s (20 k-points) and 34 s (80 k-points) on 4 vCPUs (Intel Xeon).", "r²SCAN single point with band energies (16 atoms, 20 k-points, bands at 45 k-points): 14 s on 16 vCPUs (Intel Xeon).", "r²SCAN single point with band energies (16 atoms, 20 k-points, bands at 4 k-points): 21 s on 4 vCPUs (Intel Xeon).", "r²SCAN+SOC single point with band energies (16 atoms, 20 k-points, with a search for the band edges over many further k-points): 14 s on 16 vCPUs (AMD EPYC).", "Together these used 12 vCPU-minutes."]}}